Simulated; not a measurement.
{"formula": "Ca5CdSe6", "space_group": "C2/m", "property": "electric field gradients and quadrupole couplings", "method": {"name": "r²SCAN+rVV10", "program": "dft", "known_error": "In our tests on 74 crystals, 83 quadrupole couplings of various elements lay typically 10% from the measured ones, and within 25% four times in five, though small ones can be far off."}, "notes": ["The gradients are for atoms at rest. Vzz is the tensor's principal value of largest size. A coupling is the size of eQVzz/h, for the isotope's tabulated quadrupole moment Q (Stone, IAEA, INDC(NDS)-0833, 2021). A site's number counts its element's sites in the structure's order.", "The remaining notes are on the crystal's structure and ground state.", "The gap in r²SCAN+rVV10 is typically 20 to 30% too narrow, by our tests."], "structure": {"cell": {"a": 7.189, "b": 12.454, "c": 7.188, "beta": 109.45}, "sites": [["Ca", "2a", 0, 0, 0], ["Ca", "4g", 0, 0.3335, 0], ["Ca", "4h", 0, 0.1668, 0.5], ["Cd", "2d", 0, 0.5, 0.5], ["Se", "4i", 0.254, 0, 0.7461], ["Se", "8j", 0.2466, 0.3358, 0.7473]], "relaxed_in": "r²SCAN+rVV10", "starting_structure": "a calculated one from the Alexandria database"}, "values": {"sites": {"Ca1": {"Vzz_1e21_V_per_m2": 0.78, "asymmetry": 0.2, "Vzz_axis": "towards a neighbouring Se", "isotope": "43Ca", "quadrupole_coupling_size_MHz": 0.768, "highest_NQR_line_MHz": 0.164}, "Ca2": {"Vzz_1e21_V_per_m2": -0.39, "asymmetry": 0.02, "Vzz_axis": "towards a neighbouring Se", "isotope": "43Ca", "quadrupole_coupling_size_MHz": 0.385, "highest_NQR_line_MHz": 0.083}, "Ca3": {"Vzz_1e21_V_per_m2": 0.068, "asymmetry": 0.11, "Vzz_axis": "at 52° to its shortest bond (to Se)", "isotope": "43Ca", "quadrupole_coupling_size_MHz": 0.067, "highest_NQR_line_MHz": 0.014}, "Cd": {"Vzz_1e21_V_per_m2": -0.29, "asymmetry": 0.22}, "Se1": {"Vzz_1e21_V_per_m2": 7.72, "asymmetry": 0.06}, "Se2": {"Vzz_1e21_V_per_m2": 7.47, "asymmetry": 0.03}}}, "ground_state": {"method": "r²SCAN+rVV10", "program": "dft", "energy_above_hull_meV_per_atom": 27, "magnetic_order": "none"}, "run_times": {"this_property": ["r²SCAN+rVV10 single point with electric field gradients (12 atoms, 135 k-points): 9 s on 16 vCPUs (Intel Xeon)."]}}